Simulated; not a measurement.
{"formula": "AgFe2Cl6", "space_group": "C2", "property": "effective masses", "method": {"name": "r²SCAN+U+rVV10 without spin–orbit coupling or phonons, as the bare bands' conductivity masses, averaged over each edge's carriers at 300 K", "program": "The DFT code and BoltzTraP2 26.3.1"}, "notes": ["A carrier's mass is the harmonic mean over directions.", "The distance to the next band is the least at one k-point, among the states within 0.1 eV of the edge.", "A density-of-states mass is that of one band with both spins which would hold as many carriers.", "The moments are held in their order, which a real crystal may have lost at 300 K. Another order, even of nearly the same energy, can halve or double a heavy mass.", "Values are capped at 50 mₑ. A heavier mass is only rough, and the interpolation's noise can make it far too light.", "These masses can depend strongly on the U, and with the same U two codes differed by a quarter in one of our tests. Real carriers in such a crystal may hop as small polarons, which are left out.", "Coordinates of k are in the reciprocal axes of the conventional cell.", "The remaining notes are on the crystal's structure and ground state.", "In our tests on five chlorides and bromides, the gap in r²SCAN with a U was up to 1.5 eV too narrow.", "r²SCAN+U+rVV10 can choose the wrong magnetic order, or give one to a crystal that really has none.", "With a U, an order of the d orbitals can distort a crystal far more than it really does."], "caution": "Some of these results are doubtful; see the notes after them.", "values": {"electron_mass_mₑ": 36, "electron_masses_by_direction_mₑ": {"at 23° from [101]": 19, "along b": 49, "at 13° from [10−1]": "over 50"}, "electron_density_of_states_mass_mₑ": 10, "effective_density_of_conduction_states_at_300_K_per_cm3": 8e+20, "conduction_bottom_at": "zone-boundary point k = (0, 0, 0.5)", "distance_to_the_next_conduction_band_of_its_spin_eV": 0.01, "distance_to_the_conduction_bottom_of_the_other_spin_eV": 1.78, "hole_mass_mₑ": 5.3, "hole_masses_by_direction_mₑ": {"along b": 3.6, "at 4° from a": 4.1, "at 4° from the normal to the ab plane": 26}, "hole_density_of_states_mass_mₑ": 4.0, "effective_density_of_valence_states_at_300_K_per_cm3": 2e+20, "valence_top_at": "Γ", "distance_to_the_next_valence_band_of_its_spin_eV": 0.2, "distance_to_the_valence_top_of_the_other_spin_eV": 0.02}, "structure": {"cell": {"a": 12.6, "b": 11.299, "c": 6.466, "beta": 101.04}, "sites": [["Ag", "2a", 0, 0, 0], ["Ag", "2b", 0, 0.2089, 0.5], ["Fe", "4c", 0.1932, 0.5227, 0.5431], ["Fe", "4c", 0.2039, 0.7031, 0.0371], ["Cl", "4c", 0.1133, 0.1898, 0.88], ["Cl", "4c", 0.1202, 0.8503, 0.8424], ["Cl", "4c", 0.1289, 0.023, 0.3899], ["Cl", "4c", 0.1296, 0.3669, 0.3615], ["Cl", "4c", 0.1326, 0.6844, 0.3548], ["Cl", "4c", 0.1341, 0.5258, 0.8502]], "relaxed_in": "r²SCAN+U+rVV10 (U = 2.5 eV on Fe)", "starting_structure": "a calculated one from the Open Quantum Materials Database"}, "ground_state": {"method": "r²SCAN+U+rVV10", "program": "dft", "energy_above_hull_meV_per_atom": 69, "magnetic_order": "ferrimagnetic", "kind_of_order_is_decided_in_this_method": false}, "notes_on_the_results": {"notes": ["Electrons, whose edge lies at the zone-boundary point k = (0, 0, 0.5): 19.1 mₑ at 23° from [101], 49.4 along b and 92 at 13° from [10−1], with a harmonic mean of 35.9. Their density-of-states mass, that of one band with both spins which would hold as many carriers as all their valleys do, is 10.1 mₑ. At the edge's own wavevector, the next band of its spin lies 0.12 eV higher. Among the states within 0.1 eV of the edge, that vertical distance falls to about 0.01 eV. The other spin's edge lies about 1.78 eV higher.", "The remaining notes are on the crystal's structure and ground state.", "The crystal's relaxation began in space group C2/c with 18 atoms in the primitive cell, and didn't keep that symmetry.", "The magnetic order is undecided, since the lowest states are too close to rank with confidence.", "The gap depends on the order: in r²SCAN+U+rVV10 and on the same k-points, another state, with opposed spins and no net moment, has a gap that is 0.08 eV wider."], "on_the_method": {"known_error": "We have no test on magnets or on bands as narrow as its electrons' and holes', whose masses depend strongly on the functional and the U, and whose real carriers often hop as small polarons."}}, "run_times": {"this_property": ["r²SCAN+U+rVV10 single point with band energies, 4 runs (18 atoms, 90 k-points, spin-polarised): from 28 s (bands at 44 k-points) to 5.1 min (bands at 320 k-points) on 16 vCPUs, summing to 11 min.", "BoltzTraP2, band interpolation and Boltzmann transport (18 atoms, 16 bands, 261 irreducible k-points): 5 s on 4 vCPUs (Intel Xeon).", "Together these used 2.9 vCPU-hours."]}}